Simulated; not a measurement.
{"formula": "La6CoNiIn2", "space_group": "P-1", "property": "Bader charges", "method": {"name": "r²SCAN, with Bader's analysis of the density", "program": "our DFT code", "known_error": "In our tests on over 100 crystals, our DFT code's and VASP's mean charges of an element differed by 0.01 e in the median, and by about 0.3 e at most, in perchlorates, where our DFT code's match a calculation with all the electrons."}, "notes": ["Sites are numbered by element in the order of the structure's list, and are given only where an element's atoms differ by 0.05 e or more.", "A Bader charge is not an oxidation state: in a salt it's usually smaller, and in an alloy it also counts how the atoms share the space.", "Our own script averages the atoms' charges, and gives any maximum of the density on a bond between two like atoms of a non-metal or metalloid to those atoms.", "Electrons between the atoms, as in an electride, count as an atom's unless the density has a maximum there.", "The remaining notes are on the crystal's structure and ground state.", "r²SCAN puts the magnetic metals Cr, Fe and Co too low in energy beside many of their compounds, so one that has been made can seem unstable, most of all where that element is among its competing phases."], "structure": {"cell": {"a": 7.487, "b": 7.494, "c": 7.665, "alpha": 59.58, "beta": 61.19, "gamma": 89.86}, "sites": [["La", "2i", 0.1962, 0.7163, 0.0489], ["La", "2i", 0.2618, 0.2143, 0.4797], ["La", "2i", 0.2792, 0.2415, 0.9566], ["Co", "1a", 0, 0, 0], ["Ni", "1e", 0.5, 0.5, 0], ["In", "2i", 0.2537, 0.7465, 0.4959]], "relaxed_in": "r²SCAN", "starting_structure": "a calculated one from the Alexandria database"}, "values": {"mean_charges_e": {"La": 1.07, "Co": -1.38, "Ni": -1.32, "In": -1.87}, "charges_of_unlike_sites_e": {"La1": 1.03, "La2": 1.15, "La3": 1.04}, "mean_basin_volumes_Å3": {"La": 27.5, "Co": 20.6, "Ni": 21.9, "In": 50.3}}, "ground_state": {"method": "r²SCAN", "program": "our DFT code", "energy_above_hull_meV_per_atom": 58, "magnetic_order": "none"}, "run_times": {"this_property": ["Our DFT code, r²SCAN single point with Bader charges (10 atoms, 7×7×7 k-mesh): 46 s on 16 vCPUs (AMD EPYC)."]}}